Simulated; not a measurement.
{"formula": "Nb2NiPd", "space_group": "P4/mmm", "property": "plasma frequency and Fermi velocity", "method": {"name": "r²SCAN", "program": "The DFT code and BoltzTraP2 26.3.1", "known_error": "In our tests on 28 metals, its plasma frequencies missed the measured ones by 13% in the median and were mostly too high, most of all in the magnets Fe and FeSn, at 1.7 and 2.6 times the measured."}, "notes": ["BoltzTraP2 interpolated the bands from 765 irreducible k-points. The sums over the Fermi surface are at 300 K, without spin–orbit coupling. The plasma frequency is Drude's, unscreened. All electrons are taken to have one mean free path λ, which isn't calculated. Correlations that make electrons heavier are left out."], "structure": {"cell": {"a": 3.886, "c": 4}, "sites": [["Nb", "2e", 0, 0.5, 0.5], ["Ni", "1a", 0, 0, 0], ["Pd", "1c", 0.5, 0.5, 0]], "relaxed_in": "r²SCAN", "starting_structure": "a calculated one from the Alexandria database"}, "values": {"plasma_frequency_eV": 6.21, "rms_fermi_velocity_1e5_m_per_s": 5.35, "resistivity_times_mean_free_path_1e-16_ohm_m2": 7.48, "lowest_plasma_frequency_eV": 6.1, "highest_plasma_frequency_eV": 6.41, "resistivity_times_mean_free_path_along_best_axis_1e-16_ohm_m2": 7.07, "resistivity_times_mean_free_path_along_worst_axis_1e-16_ohm_m2": 7.71}, "ground_state": {"method": "r²SCAN", "program": "dft", "energy_above_hull_meV_per_atom": 88, "magnetic_order": "none"}, "notes_on_the_results": {"notes": ["The plasma frequency is 6.10 eV in the ab plane and 6.41 along c, with a root mean square of 6.21. On their own k-mesh, these sums have 0.78 states per eV and atom at the Fermi level.", "The resistivity times λ is 7.71 × 10⁻¹⁶ Ω m² in the ab plane and 7.07 along c, with a harmonic mean of 7.48."]}, "run_times": {"this_property": ["r²SCAN single point with band energies, 5 runs (4 atoms, 686 k-points): from 13 s (bands at 128 k-points) to 24 s (bands at 765 k-points) on 4 vCPUs (Intel Xeon), summing to 90 s.", "BoltzTraP2, band interpolation and Boltzmann transport, 3 runs (4 atoms, 5 bands): from 11 s (128 irreducible k-points) to 14 s (765 irreducible k-points) on 4 vCPUs (AMD EPYC), summing to 37 s.", "Together these used 8.5 vCPU-minutes."]}}